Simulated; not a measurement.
{"formula": "PbPaCl6", "space_group": "C2/m", "property": "one free layer's structure and bands, and the energy to peel it off the crystal", "method": {"name": "r²SCAN+rVV10, with HSE06 for the gap that is marked so", "program": "dft", "known_error": "Layers with moments or a Hubbard U are all but untested against measurement, and in our tests of r²SCAN+rVV10 on others its exfoliation energies lay within the wide scatter of measurements for three crystals and 35% under the one measurement for a fourth, the gaps of 11 monolayers were on average a fifth narrower than tunnelling spectra give on a substrate (which itself narrows them), and the ionisation energies of three dichalcogenides were within 0.15 eV of the usual values on a substrate, so that with the narrow gaps their affinities came out 0.4 to 0.6 eV too large, while wide-gap BN's ionisation energy was 1.5 eV too small. Those tests were all without HSE06."}, "notes": ["Here k is in the reciprocal vectors of the layer's cell.", "The f electrons may fill other orbitals in each run in HSE06 or with spin–orbit coupling, which isn't checked, so those gaps are less sure.", "The layer's other figures leave out spin–orbit coupling.", "The free layer keeps the order of spins that it has within the crystal, and no other was tried.", "The shortest contact between the crystal's layers is Cl–Cl.", "The layer was relaxed with about 14 Å of vacuum between its images, keeping its symmetry, and wasn't tested for distortions or unstable vibrations. Its cell is converged to about 0.3% by its stress, with any steps made between relaxations in fixed cells.", "The space group and the ground state are the bulk crystal's, as are the sizes of the errors in the later notes, though their warnings about the method hold for the layer too.", "The remaining notes are on the crystal's structure and ground state.", "Few compounds of Pa have been made, so a missing competing phase is likelier than usual.", "A partly filled 5f shell has several states in r²SCAN, and a calculation can end in one that is up to 0.1 eV per atom above the lowest, with another gap and another ranking of the magnetic orders.", "r²SCAN puts the filled 5f levels of protactinium too high and the empty ones too low, so the real gap may be much wider than r²SCAN's, as it was by 1.5 to 2 eV in our tests of three dioxides.", "The ground state's two gaps alone don't show whether spin–orbit coupling has inverted the bands.", "With spin–orbit coupling a gap in r²SCAN+rVV10 is usually too narrow, unless the bands are inverted, so it needn't be nearer the real one than the gap without.", "r²SCAN+rVV10 can choose the wrong magnetic order, or give one to a crystal that really has none."], "caution": "Some of these results are doubtful; see the notes after them.", "structure": {"free_layer": {"layer_group_in_its_standard_setting": "cmmm", "cell": {"a": 6.924, "b": 6.924, "gamma": 105.75}, "columns": ["element", "x", "y", "height_Å", "moment_within_its_sphere_μB"], "atoms": [["Pb", 0.0, 0.0, 0.0, 0.0], ["Pa", 0.5, 0.5, 0.0, 0.93], ["Cl", 0.2685, 0.2685, -1.819, -0.01], ["Cl", 0.7315, 0.7315, -1.819, -0.01], ["Cl", 0.2605, 0.7395, 0.0, -0.01], ["Cl", 0.7395, 0.2605, 0.0, -0.01], ["Cl", 0.2685, 0.2685, 1.819, -0.01], ["Cl", 0.7315, 0.7315, 1.819, -0.01]], "relaxed_in": "r²SCAN+rVV10"}, "bulk_crystal": {"cell": {"a": 6.946, "b": 10.849, "c": 6.866, "beta": 105.23}, "sites": [["Pb", "2a", 0, 0, 0], ["Pa", "2d", 0, 0.5, 0.5], ["Cl", "4i", 0.2366, 0, 0.7151], ["Cl", "8j", 0.2175, 0.333, 0.7457]], "relaxed_in": "r²SCAN+rVV10", "starting_structure": "a calculated one from the Open Quantum Materials Database"}}, "values": {"exfoliation_energy_meV_per_Å2": 11.4, "exfoliation_energy_meV_per_atom": 66, "layer_band_gap_eV": 1.09, "layer_gap_is_direct": null, "layer_least_direct_gap_within_one_spin_eV": 1.1, "layer_least_direct_gap_at": "k = (0.5, −0.5)", "layer_band_gap_hse06_eV": 3.11, "layer_band_gap_with_spin_orbit_eV": 0.83, "layer_ionisation_energy_eV": 5.34, "layer_electron_affinity_eV": 4.25, "layer_magnetic_order": "ferromagnetic", "layer_net_moment_μB_per_formula_unit": 1.0, "layer_thickness_between_outermost_nuclei_Å": 3.64, "layer_strain_when_freed_percent": {"least": -0.6, "greatest": 0.9}, "layer_spacing_in_the_crystal_Å": 5.42, "shortest_contact_between_layers_Å": 3.62}, "ground_state": {"method": "r²SCAN+rVV10", "program": "dft", "energy_above_hull_meV_per_atom": 54, "magnetic_order": "ferromagnetic", "kind_of_order_is_decided_in_this_method": false}, "notes_on_the_results": {"notes": ["The layer's gap comes out indirect, with its valence top at Γ and its conduction bottom at k = (0.5, −0.5), but by under 0.1 eV, too little for the method to settle.", "In HSE06, by the DFT code, at the same positions and without spin–orbit coupling, the layer's gap is 3.11 eV. The crystal's gap in HSE06 is 3.08 eV.", "In the DFT code's r²SCAN+rVV10, the layer's gap is 0.83 eV with spin–orbit coupling and 1.09 eV without. The gaps alone don't show whether it has inverted the bands. The run with the coupling was started with the spins along the layer's normal.", "The layer keeps about the crystal's gap, which suggests that its f electrons fill the same orbitals. If they don't, the exfoliation energy may be far off.", "The remaining notes are on the crystal's structure and ground state.", "The ground state's moments on protactinium are the spins alone, without the orbital moments that spin–orbit coupling brings. The real moments on protactinium, and their order, may be quite different, or they may vanish.", "The magnetic order is undecided, since the lowest states are too close to rank with confidence.", "The gap depends on the order: in r²SCAN+rVV10 and on the same k-points, another state, with opposed spins and no net moment, has a gap that is 0.13 eV wider."]}, "run_times": {"this_property": ["r²SCAN+rVV10 single point, 5 runs (8 atoms, spin-polarised): from 20 s to 38 s (both of those: 16 k-points, cell with vacuum) on 4 vCPUs (Intel Xeon), summing to 2.2 min.", "r²SCAN+rVV10 single point, 2 runs (8 atoms, 80 k-points, spin-polarised): 10 to 14 s each on 16 vCPUs (Intel Xeon).", "r²SCAN+rVV10 relaxation in a fixed cell, 5 runs (8 atoms, 16 k-points, spin-polarised, cell with vacuum): from 9 s (4 steps) to 28 s (5 steps) on 16 vCPUs, summing to 88 s.", "r²SCAN+rVV10 single point with band energies, 5 runs (8 atoms, spin-polarised, cell with vacuum): from 7 s (16 k-points, bands at 20 k-points) to 27 s (16 k-points, bands at 24 k-points) on 16 vCPUs, summing to 57 s.", "HSE06 single point with band energies, 2 runs (8 atoms, 12 k-points, bands at 2 k-points, spin-polarised, cell with vacuum): 2.0 to 2.5 min each on 32 vCPUs (Intel Xeon).", "HSE06 single point with band energies, 2 runs (8 atoms, 30 k-points, bands at 4 k-points, spin-polarised): 87 s to 2.7 min each on 16 vCPUs.", "PBEsol+U single point, 4 runs (8 atoms, spin-polarised): from 10 s (18 k-points) to 14 s (9 k-points, cell with vacuum) on 4 vCPUs (Intel Xeon), summing to 49 s.", "PBEsol+U search for the lowest filling of the orbitals, 2 runs (8 atoms, spin-polarised, light settings): 10 s (18 k-points) and 2.0 min (9 k-points, cell with vacuum) on 4 vCPUs (Intel Xeon).", "r²SCAN+rVV10+SOC single point with band energies, 2 runs (8 atoms, 8 k-points, cell with vacuum): 13 s (bands at 15 k-points) and 31 s (with a search for the band edges over many further k-points) on 16 vCPUs.", "Together these used 4.8 vCPU-hours."]}}